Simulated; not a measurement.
{"formula": "MnNi2Pt", "space_group": "P4/mmm", "property": "optical response and colour of a metal", "method": {"name": "r²SCAN", "program": "dft", "known_error": "In our tests on 21 metals, its reflectance near 633 nm missed the measured one by 4 percentage points in the median, but by 19 to 28 in copper, TiN and AuAl₂, and in an earlier test by 38 in VN."}, "notes": ["The spectrum is that of independent particles, without local fields or spin–orbit coupling. The free electrons' damping isn't calculated, but taken as 0.1 eV. The transitions between bands are smeared by 0.1 eV, and their lifetimes, which would smooth peaks and dips, are left out.", "A reflectance is a flat surface's at normal incidence, and the colour is that of its mirror reflection in daylight. They and ε are means over polarisations. The film is free-standing and has that mean ε, and the sunlight is AM1.5G. The sphere is far smaller than the wavelength, and a value for a range is a mean over photon energy. The dip is the lowest clear local minimum from 390 to 750 nm, and its place is only rough.", "These are the figures of the magnetic order that is given, and can change much with that order. The plasma energy and colour can be far off if the moments are false.", "The lowest plasmon is taken as the first energy at which ε₁ rises through zero with an ε₂ under 2, or under 5 if that zero is sharp.", "The remaining notes are on the crystal's structure and ground state.", "r²SCAN can give a metal moments that are too large, or that the real one lacks, and can choose the wrong order."], "values": {"unscreened_plasma_energy_of_free_electrons_eV": 5.84, "least_unscreened_plasma_energy_over_polarisations_eV": 5.72, "polarisation_of_plasmon_and_onset": "none, as they are those of the mean ε", "lowest_plasmon_eV": null, "interband_onset_eV": null, "reflectance_percent": {"450 nm": 62, "550 nm": 61, "633 nm": 51, "650 nm": 50}, "permittivity_at_633_nm": {"ε1": 9.6, "ε2": 23}, "dip_in_reflectance": {"wavelength_nm": 670, "reflectance_percent": 49}, "interband_ε2": {"0.5 eV": 15, "0.75 eV": 33, "1 eV": 32, "1.25 eV": 29, "1.5 eV": 25, "2 eV": 25, "3 eV": 18, "5 eV": 5.2}, "colour_CIELAB": {"L*": 82, "a*": -5, "b*": -3, "C*": 6}, "sunlight_absorbed_by_an_opaque_piece_percent": 38, "daylight_through_a_10_nm_film_percent": 14, "width_of_hyperbolic_range_eV": 0.0, "absorption_of_a_small_sphere_in_water_um2_per_um3": {"400 to 700 nm": 11, "700 to 1350 nm": 5.4}, "mean_interband_ε2_from_800_to_2500_nm": 29}, "structure": {"cell": {"a": 3.692, "c": 3.682}, "sites": [["Mn", "1a", 0, 0, 0], ["Ni", "2e", 0, 0.5, 0.5], ["Pt", "1c", 0.5, 0.5, 0]], "relaxed_in": "r²SCAN", "starting_structure": "a calculated one from the Open Quantum Materials Database"}, "ground_state": {"method": "r²SCAN", "program": "dft", "energy_above_hull_meV_per_atom": 22, "magnetic_order": "ferromagnetic"}, "notes_on_the_results": {"notes": ["The free electrons' plasma energy is 5.84 eV (5.9 across c and 5.7 along c). The mean ε₁ first rises through zero at 1.71 eV, but with an ε₂ of 19 that is too damped to count as a plasmon. The mean ε has no plasmon up to 24 eV.", "Up to 8 eV, the mean ε₂ of the transitions between bands has local peaks of 34 at 0.9 eV and 32 at 2.2 eV. It is already over 1 at 0.3 eV, the lowest energy that is looked at, so no onset is given.", "Between 0.5 and 5 eV, a small sphere of it in water absorbs with its most prominent peak at 1.72 eV, where its cross-section for each volume is 9.4 μm² per μm³ and ε is −2.2 + 18i for the polarisation that absorbs most. By 5 eV that cross-section has risen further, to 101. The sphere's plasmon needs ε₁ near −3.5 and a small ε₂.", "From 1.69 eV to 1.77 eV, ε₁ is negative for one polarisation and positive for another. But to count as hyperbolic it has to be larger in size than ε₂ in both, and no such range is 0.05 eV wide. Within that stretch it comes nearest at 1.73 eV, where ε is 2.1 + 19i across c and −1.8 + 18i along c."]}, "run_times": {"this_property": ["r²SCAN single point with independent-particle optics (4 atoms, 4,056 k-points, 2,028-point k-mesh for the optics, 76 bands, k·p interpolation between the k-points, spin-polarised): 2.0 min on 4 vCPUs (AMD EPYC)."]}}